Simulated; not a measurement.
{"formula": "CsK2At3", "space_group": "P-3m1", "property": "spin–orbit splittings at the band edges", "method": {"name": "r²SCAN with spin–orbit coupling", "program": "dft", "known_error": "In our tests on 11 semiconductors with no atom heavier than tellurium, r²SCAN's split-off energies were typically 5% under the measured ones (in Carrier and Wei, arXiv:cond-mat/0403409), while its gaps are usually too narrow, and its spin splittings have had only one test against measurement (Sakano et al., arXiv:1205.3005)."}, "notes": ["The bands, and so the gap, were made self-consistent with spin–orbit coupling, with no atom moved.", "The crystal has an inversion, which with time reversal keeps every level twofold, so no band's spins are split.", "The remaining notes are on the crystal's structure and ground state.", "Nearly all the compounds of At from which the hull is built are copies of like elements' compounds, so a missing competing phase is likelier than usual.", "Spin–orbit coupling, left out unless a result names it, is strong in At. In our r²SCAN tests it raised four astatides' formation energies by 0.2 eV per At atom, lowered KAtF₄'s by as much, and narrowed the astatides' gaps by up to 0.9 eV.", "The gap in r²SCAN+rVV10 is typically 20 to 30% too narrow, by our tests.", "With spin–orbit coupling a gap in r²SCAN+rVV10 is usually too narrow, so it needn't be nearer the real one than the gap without."], "caution": "Some of these results are doubtful; see the notes after them.", "values": {"r²SCAN_gap_without_the_coupling_eV": 3.64, "r²SCAN_gap_with_the_coupling_eV": 2.81, "valence_top_at": "Γ", "conduction_bottom_at": "Γ", "valence_spin_splitting_meV": 0, "valence_spin_splitting_coefficient_α_eV_Å": 0, "conduction_spin_splitting_meV": 0, "conduction_spin_splitting_coefficient_α_eV_Å": 0}, "structure": {"cell": {"a": 5.202, "c": 12.928}, "sites": [["Cs", "1a", 0, 0, 0], ["K", "2d", "1/3", "2/3", 0.3446], ["At", "1b", 0, 0, 0.5], ["At", "2d", "1/3", "2/3", 0.8102]], "relaxed_in": "r²SCAN+rVV10", "starting_structure": "a guess, made by putting other elements into another crystal's structure, with its cell estimated from like compounds, by learned potentials and a fit to DFT's volumes"}, "ground_state": {"method": "r²SCAN+rVV10", "program": "dft", "energy_above_hull_meV_per_atom": 19, "magnetic_order": "none"}, "notes_on_the_results": {"notes": ["Without the coupling, the valence edge at Γ has three levels within 21 meV. With it, the second pair of levels there lies 14 meV lower than the first, and the third 341 meV lower. The closest fit to one threefold level has a split-off energy of 334 meV. That doesn't count as a value, since without the coupling another level lies only 264 meV beyond them, and may be among those pairs.", "Without the coupling, the conduction edge isn't a threefold level that lies clear of the other bands, so it gets no split-off energy."]}, "run_times": {"this_property": ["r²SCAN single point, 2 runs (6 atoms): 6 s (36 k-points) and 15 s (144 k-points) on 4 vCPUs (Intel Xeon).", "r²SCAN single point with band energies, 2 runs (6 atoms, 36 k-points): 7 s (bands at 3 k-points) and 22 s (bands at 51 k-points) on 4 vCPUs (Intel Xeon).", "r²SCAN+SOC single point with band energies (6 atoms, 36 k-points, with a search for the band edges over many further k-points): 79 s on 16 vCPUs (Intel Xeon).", "Together these used 24 vCPU-minutes."]}}